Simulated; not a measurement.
{"formula": "Ag4Sn2Te5", "space_group": "R-3m", "property": "electric field gradients and quadrupole couplings", "method": {"name": "r²SCAN+rVV10", "program": "dft", "known_error": "In our tests on 74 crystals, 83 quadrupole couplings of various elements lay typically 10% from the measured ones, and within 25% four times in five, though small ones can be far off."}, "notes": ["The gradients are for atoms at rest. Vzz is the tensor's principal value of largest size. A site's number counts its element's sites in the structure's order.", "Spin–orbit coupling is left out, which can move the gradients at and beside Sn and Te. In our tests it moved some heavy elements' by next to nothing, and Bi's in Bi₂Se₃ by over half."], "caution": "Some of these results are doubtful; see the notes after them.", "values": {"sites": {"Ag1": {"Vzz_1e21_V_per_m2": -4.15, "asymmetry": 0.0, "Vzz_axis": "along c (towards a neighbouring Te)"}, "Ag2": {"Vzz_1e21_V_per_m2": 1.73, "asymmetry": 0.0, "Vzz_axis": "along c (towards a neighbouring Te)"}, "Sn": {"Vzz_1e21_V_per_m2": 0.99, "asymmetry": 0.0}, "Te1": {"Vzz_1e21_V_per_m2": 3.69, "asymmetry": 0.0}, "Te2": {"Vzz_1e21_V_per_m2": -3.09, "asymmetry": 0.0}, "Te3": {"Vzz_1e21_V_per_m2": null}}}, "structure": {"cell": {"a": 4.379, "c": 57.827}, "sites": [["Ag", "6c", 0, 0, 0.0856], ["Ag", "6c", 0, 0, 0.1815], ["Sn", "6c", 0, 0, 0.3656], ["Te", "3a", 0, 0, 0], ["Te", "6c", 0, 0, 0.1322], ["Te", "6c", 0, 0, 0.2695]], "relaxed_in": "r²SCAN+rVV10", "starting_structure": "a calculated one from the Alexandria database"}, "ground_state": {"method": "r²SCAN+rVV10", "program": "dft", "energy_above_hull_meV_per_atom": 87, "magnetic_order": "none"}, "notes_on_the_results": {"notes": ["In 10²¹ V/m², Vzz comes out as +0.85 (asymmetry 0.00) at Te3. That isn't given as a value, since it changes much with the k-points.", "At Ag2, a coarser mesh of k-points changes the gradient by 8%.", "By Löwdin's projections, Ag1's d orbitals hold 9.88 electrons, and dxy + dx²−y² − (dxz + dyz)/2 − dz² is +0.01, with z along the axis of Vzz; Ag2's d orbitals hold 9.84 electrons, and dxy + dx²−y² − (dxz + dyz)/2 − dz² is +0.01, with z along the axis of Vzz. These counts move charge from anions to cations, so they compare only between sites with like neighbours, and to about 0.03 electron. A positive imbalance makes Vzz more positive, but uneven p orbitals, which aren't counted, often outweigh it.", "At Sn, Te1 and Te2, a coarser mesh of k-points may change the gradient by up to a quarter, or by 0.04 × 10²¹ V/m² where it is small."]}, "run_times": {"this_property": ["r²SCAN+rVV10 single point with electric field gradients, 2 runs (11 atoms): 14 s (361 k-points) and 15 s (675 k-points) on 16 vCPUs (AMD EPYC).", "r²SCAN+rVV10 single point (11 atoms, 361 k-points): 19 s on 16 vCPUs (AMD EPYC).", "Together these used 13 vCPU-minutes."]}}